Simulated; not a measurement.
{"formula": "C10H8MnN6O4S2", "space_group": "P-1", "property": "magnetic ordering temperature, exchange couplings and magnons", "method": {"name": "r²SCAN+rVV10 fit to collinear orders' energies, with a classical Monte Carlo", "program": "The DFT code and UppASD 6.0.2", "known_error": "On insulators in our tests, it came within a quarter of the measured ordering temperature for 8 of 17, and was mostly too high."}, "notes": ["The couplings are from the energies of collinear orders, with the relaxed crystal held. 14 runs were made, in cells of up to 62 atoms. The k-meshes have 16 to 18 points.", "The Curie–Weiss temperature is much rougher than an ordering temperature, and can have the wrong sign where couplings compete.", "A coupling's neighbours are the number of such pairs that an atom of its first site has, on average.", "With the same couplings, quantum spins S would have mean-field and Curie–Weiss temperatures (S + 1)/S times as large as these classical ones.", "For Cr, Mn, Fe and Ni, r²SCAN's couplings are about 1.2 to 2.2 times too strong (judging by Alaei et al., arXiv:2504.15764). Classical spins order too low, which partly hides that in the temperature.", "The remaining notes are on the crystal's structure and ground state.", "Without a U, the gap in r²SCAN+rVV10 of a compound with moments on an open d shell can be several times too narrow.", "r²SCAN+rVV10 can choose the wrong magnetic order, or give one to a crystal that really has none."], "caution": "Some of these results are doubtful; see the notes after them.", "values": {"neel_temperature_K": 46, "mean_field_temperature_K": 115, "curie_weiss_temperature_K": -115, "model_keeps_the_order": true, "magnon_bandwidth_meV": 12, "mean_spins_with_what_they_induce_μB": {"Mn": 5.0}, "chief_couplings": [{"pair": "Mn–Mn", "distance_Å": 8.11, "neighbours": 2, "spins": "opposed", "J_meV": -10.5}, {"pair": "Mn–Mn", "distance_Å": 8.46, "neighbours": 2, "spins": "opposed", "J_meV": -4.3}]}, "structure": {"cell": {"a": 6.846, "b": 7.014, "c": 8.114, "alpha": 83.77, "beta": 67.2, "gamma": 75.21}, "sites": [["Mn", "1a", 0, 0, 0], ["C", "2i", 0.1562, 0.304, 0.6821], ["C", "2i", 0.1834, 0.9079, 0.5298], ["C", "2i", 0.1976, 0.0042, 0.3715], ["C", "2i", 0.3528, 0.5405, 0.9197], ["C", "2i", 0.4293, 0.3509, 0.9654], ["O", "2i", 0.0283, 0.177, 0.1865], ["O", "2i", 0.351, 0.8714, 0.9125], ["N", "2i", 0.0144, 0.0947, 0.3412], ["N", "2i", 0.0674, 0.2241, 0.8166], ["N", "2i", 0.4238, 0.6899, 0.9544], ["H", "2i", 0.2355, 0.5807, 0.8557], ["H", "2i", 0.3249, 0.8336, 0.5605], ["H", "2i", 0.3507, 0.0159, 0.266], ["H", "2i", 0.3739, 0.2279, 0.9445], ["S", "2i", 0.2802, 0.4119, 0.5006]], "relaxed_in": "r²SCAN+rVV10", "starting_structure": "a measured one from the Crystallography Open Database"}, "ground_state": {"method": "r²SCAN+rVV10", "program": "dft", "energy_above_hull_meV_per_atom": 455, "magnetic_order": "antiferromagnetic"}, "notes_on_the_results": {"notes": ["They are fitted to E = −Σ J e·e over pairs of unit vectors, so a positive J favours parallel spins. There are 5 couplings, out to 8.5 Å, which take in those of longer bonds. Of the couplings, 3 are too small to tell from none, and taken as none. The fit misses the energies by 0.27 meV per spin, where those energies span 30 meV per spin.", "All of one atom's couplings add up to: Mn +29.7 meV. In such a sum each counts as positive where it favours this order. In the model, parallel spins lie 30 meV per spin above this order, with the structure held.", "In the model this order is stable against every small turn, so no spiral, canting or other order lies lower.", "In one direction its order has next to no stiffness, since its layers or chains are hardly coupled or since couplings cancel, and a lone layer or chain of such spins never quite orders. So the Monte Carlo's figure is only an estimate: the temperature at which the order spreads across the finite sample that was simulated, or across one of its layers. Whether and where the real crystal orders would depend on its anisotropy and on quantum fluctuations, which are left out.", "The magnons are from linear spin-wave theory without anisotropy, and long waves travel at 13 km/s in the fastest direction. The long waves' speed in the slowest direction couldn't be settled. But the long waves depend too much on distant couplings for that to be given as a value.", "The remaining notes are on the crystal's structure and ground state.", "Its volume ends 5% smaller than in the measured structure from which it began. The calculation leaves out thermal and zero-point expansion."]}, "run_times": {"this_property": ["r²SCAN+rVV10 single point, 14 runs (62 atoms, spin-polarised): from 14 s (16 k-points) to 26 s (18 k-points) on 16 vCPUs (AMD EPYC), summing to 4.2 min.", "UppASD, classical Heisenberg Monte Carlo temperature scan with the model's ground state and spin waves (2 spins and 4 couplings per cell, supercells of some thousands of spins): 22 s on 16 vCPUs (Intel Xeon).", "Together these used 73 vCPU-minutes."]}}